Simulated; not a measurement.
{"formula": "Ti5Nb2Pt", "space_group": "I4/mmm", "property": "magnetic moments under pressure", "method": {"name": "r²SCAN, from cells of slightly less and more volume with the shape and atoms relaxed, at 0 K", "program": "dft", "known_error": "In our tests of r²SCAN on three strongly magnetic metals, the net moment's fall with pressure was within 12% of the measured one in two of them, but three times too small in YFe₂, and in 29 crystals whose d ln m/d ln V was 1 or more, another meta-GGA found no magnetic order in half, and typically differed by a factor of two in the rest."}, "notes": ["The values leave out spin–orbit coupling.", "The remaining notes are on the crystal's structure and ground state.", "r²SCAN can give a metal moments that are too large, or that the real one lacks, and can choose the wrong order."], "caution": "The crystal's structure or ground state is in some doubt; see the notes after the results.", "values": {"log_moment_slope_with_log_volume": 3.69, "hydrostatic_bulk_modulus_GPa": 143}, "structure": {"cell": {"a": 6.448, "c": 6.399}, "sites": [["Ti", "2a", 0, 0, 0], ["Ti", "8f", 0.25, 0.25, 0.25], ["Nb", "4c", 0, 0.5, 0], ["Pt", "2b", 0, 0, 0.5]], "relaxed_in": "r²SCAN", "starting_structure": "a calculated one from the Alexandria database"}, "ground_state": {"method": "r²SCAN", "program": "dft", "energy_above_hull_meV_per_atom": 84, "magnetic_order": "antiferromagnetic"}, "notes_on_the_results": {"notes": ["With 2% less and more volume (steps of 0.02 in ln V), and the shape and atoms relaxed, in the same magnetic order, the pressure changes by +2.98 and −2.74 GPa, which is a bulk modulus of 143 GPa. Each 1% of volume changes a by 0.34% and c by 0.32%.", "The integral of the spin density's size, which is 0.39 μB per atom, changes by −7.01% when squeezed and by +7.77% when stretched, so d ln m/d ln V is 3.69.", "The remaining notes are on the crystal's structure and ground state.", "In its magnetic order, a distortion shifts atoms by up to 0.01 Å, which is averaged out in the structure that is given."]}, "run_times": {"this_property": ["r²SCAN relaxation in a fixed cell, 7 runs (32 atoms, 192 k-points, spin-polarised): from 1.7 min (2 steps) to 7.3 min (3 steps) on 16 vCPUs, summing to 27 min."]}}